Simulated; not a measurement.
{"formula": "Tl2TeI6", "space_group": "P2_1/c", "property": "the gap in a hybrid made for molecules, with unscreened exchange at long range", "method": {"name": "a long-range corrected hybrid, starting from the crystal as relaxed in r²SCAN+rVV10", "program": "dft", "settings": {"hybrid": "LC-wPBE"}, "run_in": "LC-ωPBE", "as_run": ["The DFT code calculated the crystal as relaxed in r²SCAN+rVV10, with no atom moved, in LC-ωPBE, which has no exact exchange at short range and 100% at long range, on PBE."], "in_general": "CAM-B3LYP (Yanai et al., 2004) and LC-ωPBE (Vydrov and Scuseria, 2006) lack a crystal's screening. Spin–orbit coupling and zero-point motion are left out. Allowing for those, in our tests CAM-B3LYP's gaps were 1 to 3 eV too wide in semiconductors and main-group oxides, and LC-ωPBE's 4 to 5, reaching 5 and 7 with partly filled d shells. CAM-B3LYP was within about 1 eV in alkali halides and alkaline-earth fluorides. The DFT code gives the levels and the moments. Our own scripts find the band edges, taking levels between the k-mesh's points from a like hybrid of shorter range.", "caveats": ["Spin–orbit coupling, which is left out, may narrow this gap. In our tests on 202 insulators with thallium, pooled over methods from PBE and r²SCAN to hybrids and G₀W₀, it took 0.15 eV off the gap in the median, and up to 1.0."]}, "notes": ["The DFT code calculated the crystal as relaxed in r²SCAN+rVV10, with no atom moved, in LC-ωPBE, which has no exact exchange at short range and 100% at long range, on PBE."], "values": {"band_gap_by_LC-ωPBE_in_eV": 5.96}, "structure": {"cell": {"a": 7.682, "b": 8.34, "c": 13.541, "beta": 123.75}, "sites": [["Tl", "4e", 0.2903, 0.096, 0.753], ["Te", "2a", 0, 0, 0], ["I", "4e", 0.1619, 0.0061, 0.2553], ["I", "4e", 0.2266, 0.6947, 0.0394], ["I", "4e", 0.3616, 0.1917, 0.0443]], "relaxed_in": "r²SCAN+rVV10", "starting_structure": "a measured one from the Crystallography Open Database"}, "notes_on_the_results": {"notes": ["Band gap (LC-ωPBE): 5.96 eV, indirect, from a point near k = (0.08, 0.19, −0.26) to the zone-boundary point k = (0.5, 0, 0). The least direct gap is 6.10 eV, at the zone-boundary point k = (0.5, 0, 0). Spin–orbit coupling, which is left out, may narrow this gap. In our tests on 202 insulators with thallium, pooled over methods from PBE and r²SCAN to hybrids and G₀W₀, it took 0.15 eV off the gap in the median, and up to 1.0. r²SCAN+rVV10's own gap is 1.67 eV, and its least direct gap is 1.78 eV. Here k is in the reciprocal axes of the conventional cell."]}, "run_times": {"this_calculation": ["LC-ωPBE single point (18 atoms, 18 k-points): 1.8 min on 32 vCPUs (AMD EPYC).", "The DFT code, double-range-separated hybrid single point with band energies (18 atoms, 18 k-points, bands at 8 k-points): 5.1 min on 32 vCPUs (Intel Xeon).", "Together these used 3.7 vCPU-hours."]}}